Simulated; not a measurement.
{"formula": "YRh4Bi", "space_group": "F-43m", "property": "optical response and colour of a metal", "method": {"name": "r²SCAN", "program": "dft", "known_error": "In our tests on 21 metals, its reflectance near 633 nm missed the measured one by 4 percentage points in the median, but by 19 to 28 in copper, TiN and AuAl₂, and in an earlier test by 38 in VN."}, "notes": ["The spectrum is that of independent particles, without local fields or spin–orbit coupling. The free electrons' damping isn't calculated, but taken as 0.1 eV. The transitions between bands are smeared by 0.1 eV, and their lifetimes, which would smooth peaks and dips, are left out.", "A reflectance is a flat surface's at normal incidence, and the colour is that of its mirror reflection in daylight. They and ε are means over polarisations. The film is free-standing and has that mean ε, and the sunlight is AM1.5G. The sphere is far smaller than the wavelength, and a value for a range is a mean over photon energy.", "The lowest plasmon is taken as the first energy at which ε₁ rises through zero with an ε₂ under 2, or under 5 if that zero is sharp. The strongest peak of energy loss can lie far higher. Over 8 eV ε₁ often grazes zero, so the plasmon can be many eV wide, and another zero could have counted. Its energy hasn't been tested against measurement."], "structure": {"cell": {"a": 7.498}, "sites": [["Y", "4a", 0, 0, 0], ["Rh", "16e", 0.6243, 0.6243, 0.6243], ["Bi", "4c", 0.25, 0.25, 0.25]], "relaxed_in": "r²SCAN", "starting_structure": "a calculated one from the Alexandria database"}, "values": {"unscreened_plasma_energy_of_free_electrons_eV": 3.69, "lowest_plasmon_eV": 10.54, "interband_onset_eV": null, "reflectance_percent": {"450 nm": 55, "550 nm": 64, "633 nm": 69, "650 nm": 69}, "permittivity_at_633_nm": {"ε1": -13, "ε2": 25}, "interband_ε2": {"0.5 eV": 143, "0.75 eV": 100, "1 eV": 48, "1.25 eV": 51, "1.5 eV": 50, "2 eV": 24, "3 eV": 13, "5 eV": 9.5}, "plasmonic_quality_−ε1/ε2_at_633_nm": 0.53, "colour_CIELAB": {"L*": 84, "a*": 0, "b*": 8, "C*": 8}, "sunlight_absorbed_by_an_opaque_piece_percent": 33, "daylight_through_a_10_nm_film_percent": 20, "absorption_of_a_small_sphere_in_water_um2_per_um3": {"400 to 700 nm": 15, "700 to 1350 nm": 2.9}, "mean_interband_ε2_from_800_to_2500_nm": 73}, "ground_state": {"method": "r²SCAN", "program": "dft", "energy_above_hull_meV_per_atom": 76, "magnetic_order": "none"}, "notes_on_the_results": {"notes": ["The mean ε₁ first rises through zero at 0.27 eV, but with an ε₂ of 147 that is too damped to count as a plasmon. The lowest zero that is sharp, or has little loss, is the plasmon at 10.54 eV.", "Up to 8 eV, the mean ε₂ of the transitions between bands has local peaks of 142 at 0.5 eV and 16 at 3.5 eV. It is already over 1 at 0.3 eV, the lowest energy that is looked at, so no onset is given. A clear window, in which it stays under 1 just above the plasmon, is looked for only where the plasmon lies under 5 eV.", "The absorption of a small sphere of it in water has no strong, clear peak between 0.5 and 5 eV, but rises to 56 μm² per μm³ by 5 eV. The sphere's plasmon needs ε₁ near −3.5 and a small ε₂."]}, "run_times": {"this_property": ["r²SCAN single point with independent-particle optics (6 atoms, 8×8×8 k-mesh, 105 bands, k·p interpolation between the k-points): 35 s on 4 vCPUs (AMD EPYC)."]}}